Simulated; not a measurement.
{"formula": "CmAt3", "space_group": "R-3", "property": "relaxed structure and formation energy", "method": {"name": "r²SCAN+rVV10", "program": "dft", "known_error": "On compounds of Pa to Cm in our tests, with or without rVV10, it missed over 50 measured formation enthalpies by 0.07 to 0.08 eV per atom and 147 volumes by 2.2% on average."}, "notes": ["DFT took every step of the relaxation. No distortion of lower symmetry was looked for, except any that an order of spins or orbitals brings, so the crystal may be unstable against one.", "The values with spin–orbit coupling rest on a further run, with no atom moved and the spins started along c. All the others leave it out. With Pa to Cm we haven't tested the coupling's effect on the formation energy against measurement, and it can differ much between functionals and between programs.", "The hull is built from a list of measured and predicted phases of these elements, in the same method. Most of those were relaxed by a learned potential and then loosely by DFT, which in a few left the potential's cell as it was.", "The density takes Cm's mass number as 247.", "Nearly all the compounds of At and Cm from which the hull is built are copies of like elements' compounds, so a missing competing phase is likelier than usual.", "Spin–orbit coupling, left out unless a result names it, is strong in At. In our r²SCAN tests it raised four astatides' formation energies by 0.2 eV per At atom, lowered KAtF₄'s by as much, and narrowed the astatides' gaps by up to 0.9 eV.", "The gap in r²SCAN+rVV10 is typically 20 to 30% too narrow, by our tests.", "With spin–orbit coupling a gap in r²SCAN+rVV10 is usually too narrow, so it needn't be nearer the real one than the gap without.", "r²SCAN+rVV10 can choose the wrong magnetic order, or give one to a crystal that really has none."], "values": {"formation_energy_eV_per_atom": -1.245, "energy_above_hull_meV_per_atom": 6, "band_gap_eV": 2.32, "gap_is_direct": false, "least_direct_gap_eV": 2.36, "density_g_per_cm3": 7.82, "volume_Å3_per_atom": 46.57, "magnetic_order": "antiferromagnetic", "kind_of_order_is_decided_in_this_method": true, "net_moment_μB_per_formula_unit": 0.0, "formation_energy_with_spin_orbit_eV_per_atom": -1.097, "band_gap_with_spin_orbit_eV": 1.3, "dimensions_of_bonding": 2, "is_polar": false, "nearest_neighbours_Å": {"Cm–At": 3.17}, "neighbours": {"Cm": "6 At at 3.17 Å [CmAt₆ octahedron]", "At": "2 Cm at 3.17 Å (90° apart)"}, "lowest_mixture_of_other_formulas": [{"formula": "Cm2At5", "space_group": "P2_1/m", "share_of_atoms": 0.583, "formation_energy_eV_per_atom": -1.196, "structure_is_by_analogy": true}, {"formula": "CmAt4", "space_group": "P-1", "share_of_atoms": 0.417, "formation_energy_eV_per_atom": -0.979, "structure_is_by_analogy": true}], "energy_above_that_mixture_meV_per_atom": -139}, "structure": {"cell": {"a": 7.752, "c": 21.478}, "sites": [["Cm", "6c", 0, 0, 0.1663], ["At", "18f", 0.001, 0.3366, 0.4136]], "relaxed_in": "r²SCAN+rVV10", "before_relaxation": {"source": "a guess, made by putting other elements into another crystal's structure, with its cell estimated from like compounds, by learned potentials and a fit to DFT's volumes", "space_group": "R-3", "cell": {"a": 7.85, "c": 22.42}, "sites": [["Cm", "6c", 0, 0, 0.1666], ["At", "18f", 0.0001, 0.3546, 0.4207]]}}, "notes_on_the_results": {"notes": ["The strongest bonds, judged by their lengths, form layers, and the shortest contact between those is At–At at 4.30 Å.", "The formation energy is relative to antiferromagnetic distorted double hcp Cm and solid At₂ (a calculated form, as the solid has never been made).", "The crystal lies 6 meV per atom above another structure of this formula, one built by analogy with a form of CeI₃, in space group Cmcm. That structure has a formation energy of −1.251 eV per atom and 40.1 Å³ per atom, and is listed with 8 atoms in its primitive cell. On its own mesh of k-points, that structure's gap is 1.6 eV in r²SCAN+rVV10 (a full calculation may find another magnetic order, and a gap that differs by about 1 eV).", "The relaxed crystal is itself among the listed phases, one built by analogy with a form of YI₃.", "Astatine and curium have no stable isotopes, so this crystal is radioactive.", "The band gap is indirect, from Γ to the zone-boundary point k = (0, 0.5, 1). The least direct gap lies at Γ. Here k is in the reciprocal axes of the conventional cell."]}, "run_times": {"relaxation_and_ground_state": ["r²SCAN+rVV10 single point, 6 runs (spin-polarised): from 38 s (8 atoms, 16 k-points, light settings) to 72 s (8 atoms, 25 k-points) on 4 vCPUs (Intel Xeon), summing to 5.8 min.", "r²SCAN+rVV10 single point, 4 runs (16 atoms, spin-polarised, light settings): from 22 s (8 k-points) to 42 s (16 k-points) on 16 vCPUs (Intel Xeon), summing to 2.1 min.", "r²SCAN+rVV10 relaxation, 3 runs (8 atoms, spin-polarised): from 72 s (100 k-points, 4 steps) to 5.0 min (25 k-points, 28 steps) on 16 vCPUs (Intel Xeon), summing to 11 min.", "r²SCAN+rVV10 single point with band energies, 2 runs (8 atoms, 100 k-points, spin-polarised): 69 s (bands at 35 k-points) and 96 s (bands at 53 k-points) on 16 vCPUs (Intel Xeon).", "r²SCAN+rVV10 single point with band energies (8 atoms, 16 k-points, bands at 10 k-points, spin-polarised): 2.0 min on 4 vCPUs (Intel Xeon).", "r²SCAN+rVV10+SOC single point with band energies, 2 runs (8 atoms, 16 k-points): 3.4 min (bands at 10 k-points) and 7.4 min (with a search for the band edges over many further k-points) on 16 vCPUs (Intel Xeon).", "Together these used 7.6 vCPU-hours."]}}